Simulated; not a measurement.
{"step": "SiHCl3* → SiCl3* + H*", "covered_by": "N(CH3)2*, 5 in the cell, or 3.7 a nm²", "face": "C54-TiSi₂(111)", "about": "Part of a network of reactions for the thermal atomic layer deposition of TiSi2 on itself. The slab was cut from the crystal at rev-vdW-DF2's lattice (a = 4.805, b = 8.267, c = 8.541 Å), and is 6.9 Å thick, with its lowest 42% of atoms held and Si outermost. In rev-vdW-DF2 it had the lowest surface energy of 26 endings of 9 low-index faces that aren't polar, each in its smallest cell, at chemical potentials midway between those of the film's equilibria with its two neighbouring solids. In rev-vdW-DF2's tests of this slab with Cl, CO and an adatom, a finer k-mesh than the energies' moved an energy of adsorption by up to 0.01 eV (1.1%), a wider cell (where the site was the same) by 0.006 eV (0.5%), and more held layers by 0.04 eV (3.5%), where the percentages are of those energies' mean size. The film is taken to be this form of the crystal, though it may grow in another, or be amorphous.", "method": "Plane-wave PAW DFT in our DFT code. rev-vdW-DF2 made the structures and vibrations, from starts that learned potentials proposed, and r²SCAN+rVV10, optB88-vdW and RPBE are single points on those structures. optB88-vdW is close kin to rev-vdW-DF2, so their agreement shows little. RPBE has no dispersion, so it binds large fragments too weakly, to the slab and to each other. A star marks what is adsorbed. Energies are electronic, with no zero-point energy unless they say so. PET-MAD ran with D3 dispersion. The slab is Ti24Si48, with its lowest 30 atoms held, in a cell of 1.36 nm² by 25 Å, with a dipole correction. Its k-mesh is 2×2 shifted for structures and 3×3 for energies, which are extrapolated from a Gaussian smearing of 0.2 eV. Each energy had a search for lower electronic states. rev-vdW-DF2's also tested for a magnet, and the other methods have spin only where it found one. In a bond or a structure the slab's atoms are marked (s) and the layer's (l), and z is from the slab's highest atom under the layer alone. Atoms count as bonded within 1.22 times the sum of their covalent radii plus 0.1 Å, and hollows of different stacking aren't told apart. Wavenumbers are with the slab held still, so by the reduced mass the stretch of a bond to one of its atoms is too low, by up to about half where that atom is much the lighter. The layer is held still too, so the stretch of a heavy atom's bond to one of its light atoms can be several times too low. The layer's copies are spectators, and whatever the equation names is added to them. Every structure has that same count, which stay whole on the slab but are arranged anew, and its energy is taken against the layer alone, as its own search arranged it, which needn't be the lowest way. What is added can squeeze the spectators into the rest of a small cell, which can cost more than on a wide face at this coverage. Only a metal atom that is added, bare or in a complex, may bond to spectators, and not if one of its ligands is their like. Any other bond to one counts as another species, and so as another step. Whether such a layer would form, or last at a process's temperature, isn't tested here. Each reactant and product is at its lowest found, in a cell of its own with the whole layer. But SiHCl3* was sought by landing the free molecule, so a lower form may lie behind a barrier. A path may pass through such a form, and the values still count from the given one.", "the_layer_alone_in_rev-vdW-DF2": {"copies_by_their_bonds": {"N to 1 Si and 1 Ti": 3, "N to 1 Si": 2}}, "search": "The learned potential PET-MAD began 18 scans and 40 guesses with the bonds half made, tried tops in 80 further arrangements of the spectators, and refined the lowest. DFT tried 3 of its lowest paths, and a lower one may exist. Moves between sites, of the spectators too, are taken to be faster than the step.", "known_errors": ["Against 15 barriers of small molecules on Ru, Rh, Ir and NiAl, derived from measurements (three are those of functionals that match molecular beams, one of them RPBE), the mean absolute error was 0.41 eV (46% of the mean size) in rev-vdW-DF2, 0.50 (55%) in r²SCAN+rVV10, 0.35 (39%) in optB88-vdW and 0.16 (18%) in RPBE. On average rev-vdW-DF2 put the 7 from the gas 0.56 eV (77%) too low, the 5 splittings on the surface 0.29 eV (31%) too low and the 3 recombinations 0.28 eV (22%) too high. In rev-vdW-DF2, 29 differences between them of over 0.2 eV (0.87 on average) were 58% off, and 86% had the right sign. So rev-vdW-DF2 missed our pass mark (0.2 eV and 25%, with differences under 50% off and 85% right in sign). RPBE met it. Trends between faces are barely tested. No measured case had a halogen, a precursor or a large ligand, or was on Mo or a silicide.", "That check is of clean faces. Among spectators only two values were checked, water's binding among O on Ru and CO's barrier to burning among O on Rh (with 0.44 of a layer, against the measured 0.5), and the mean absolute error was 0.18 eV (20% of the mean size) in rev-vdW-DF2, 0.33 (37%) in r²SCAN+rVV10, 0.18 (21%) in optB88-vdW and 0.27 (30%) in RPBE. These are too few for a pass.", "A lower arrangement may exist. A fragment that is no step's reactant has seldom had such a start.", "Of 161 random states and tops on covered faces, a search twice as long from another seed found one lower by over 0.1 eV for 29 (18%), by 1.12 eV at most, and only a higher one for 25. It found one for 1 of the 2 that had none.", "In 14 random cases with no spin in the narrower cells, VASP's r²SCAN+rVV10 gave the saddles' heights over their two ends within 0.008 eV of this program's on average (1.0% of their mean size), and 0.04 eV at worst."], "outcome": "The top is a saddle that was converged on DFT's forces, with a negative curvature along its mode. DFT relaxations from its two sides gave the structures before and after it. Those could stop at 0.05 eV/Å, so either may be a shelf and no true minimum. It's the highest point of a path of several stages, not all of which DFT followed. The reactants are still whole on both sides of this saddle, so it only changes how they're bound. ", "top_above_the_reactants_eV": {"covered": {"rev-vdW-DF2": 1.11, "r²SCAN+rVV10": 1.17, "optB88-vdW": 1.03, "RPBE": 1.91, "range": "0.88 eV, 67% of their mean size (0.14 eV without RPBE)"}}, "top_above_the_free_molecule_eV": {"covered": {"rev-vdW-DF2": 0.72, "r²SCAN+rVV10": 0.76, "optB88-vdW": 0.5, "RPBE": 2.16, "range": "1.66 eV, 160% of their mean size (0.26 eV without RPBE)", "signs": "agree"}}, "rates": {"about": "By transition-state theory, at kT/h over the highest in free energy of the top and the two sides, with no tunnelling, diffusion or count of equivalent paths. Where two fragments meet, a constant is per site, and is to be multiplied by both coverages. The adsorbate's atoms vibrate harmonically on a rigid slab, with imaginary modes and those under 50 cm⁻¹ raised to that, which understates the entropy of what is loosely bound. They leave out the layer's own vibrations and the entropy of its arrangements. The products apart have no energy here, so no rise to them is counted.", "°C": [200, 300, 400], "forward": {"rev-vdW-DF2_zero_point_change_to_the_top_eV": -0.03, "rev-vdW-DF2_prefactor_over_the_top_at_300_°C_per_s": "4.7e+11", "log10_rate_constant_per_s": {"rev-vdW-DF2": [0.2, 2.2, 3.6], "r²SCAN+rVV10": [-0.4, 1.7, 3.2], "optB88-vdW": [1.1, 2.9, 4.2], "RPBE": [-8.3, -4.8, -2.4], "range": [9.4, 7.7, 6.6], "range_without_RPBE": [1.5, 1.2, 1.0]}}, "from_the_gas": {"about": "Of an ideal gas that is trapped at every collision, and then either leaves or takes this step, on 15 sites a nm². It assumes a free way to where the path begins, which may be a ready hole in the layer, so the real chance may be orders of magnitude lower.", "collisions_per_site_and_s_at_10_Pa": [6900.0, 6300.0, 5800.0], "log10_chance_per_collision_if_the_way_in_is_free": {"rev-vdW-DF2": [-12.2, -10.7, -9.6], "r²SCAN+rVV10": [-12.6, -11.0, -9.9], "optB88-vdW": [-9.8, -8.7, -7.9], "RPBE": [-27.5, -23.3, -20.4], "range": [17.7, 14.6, 12.5], "range_without_RPBE": [2.8, 2.3, 2.0]}}}, "in_rev-vdW-DF2": {"apart": {"SiHCl3*": "it lies clear of the slab", "H*": "H to 1 Si and 1 Ti"}, "along_the_path": {"before": {"eV_against_the_top_on_the_structures_mesh": -0.14, "parting_Si2–H3_Å": 1.48, "bonded": "it lies clear of the slab"}, "top": {"eV_against_the_top_on_the_structures_mesh": 0.0, "parting_Si2–H3_Å": 1.52, "bonded": "no bond to the slab"}, "after": {"eV_against_the_top_on_the_structures_mesh": -0.56, "parting_Si2–H3_Å": 1.97, "bonded": "Si to 1 Si and 1 Ti; H to 1 Si and 1 Ti"}}, "at_the_top": {"bonds_to_the_slab_Å": "none, and the nearest contact is 2.16 Å", "own_bonds_Å": {"Cl1–Si2": 2.06, "Si2–H3": 1.52, "Si2–Cl4": 2.04, "Si2–Cl5": 2.06}, "bader_charge_e": -0.17, "bader_charges_e": {"Cl1": -0.74, "Si2": 2.7, "H3": -0.65, "Cl4": -0.75, "Cl5": -0.74}, "work_function_eV": {"the_layer_alone": 3.29, "with_it": 3.71}, "wavenumbers_cm-1": "45i 42 55 61 80 94 170 177 206 417 537 557 616 810 1818", "to_the_nearest_spectators_Å": ["Cl4–H(l) 2.65", "Cl5–H(l) 2.84", "Cl1–H(l) 2.88"], "structure_Å": "Cl1 0.00 0.00 3.00; Si2 -1.54 -1.06 2.14; H3 -1.10 -1.42 0.73; Cl4 -3.25 0.01 2.46; Cl5 -1.73 -2.83 3.18; H(l) -5.05 1.82 3.17; H(l) -1.81 -5.42 2.04; H(l) 2.23 1.53 2.01"}}, "notes": ["The clean face's top is no saddle.", "Where a top lies below the reactants or the products, the barrier is only the rise to the higher of those.", "In RPBE the reactant lies above the free molecule at this structure, so barriers and rates from that state mean little there."], "doubts": ["Some of these results are doubtful; see the notes after them."], "notes_on_the_results": {"doubts": ["SiHCl3* on the clean face has a pose 0.34 eV lower in rev-vdW-DF2 that counts as broken, though its Si–H distance is only 2.05 Å, so its energy depends on where a bond is taken to end.", "In rev-vdW-DF2 3 of 5 starts of SiHCl3* on the clean face didn't stay as they were. The lowest of those became SiCl3* + H*, 0.34 eV below the given state, which may be short-lived."]}, "run_times": ["a search for a fragment's layers with the learned potential PET-MAD (180 atoms): 5,243 s on 16 vCPUs (AMD EPYC).", "anneals by molecular dynamics, and relaxations with a learned potential, and not DFT (117 atoms): 127 s on one shared H100.", "relaxations with a learned potential, and not DFT (117 atoms): 2 s on one shared H100.", "rev-vdW-DF2 relaxation of a slab in our DFT code, 5 runs (117 atoms): 136 to 228 s each on 16 vCPUs (AMD EPYC).", "rev-vdW-DF2 single point on a slab in our DFT code, with a search for lower electronic states, 3 runs (117 to 122 atoms): 78 to 379 s each on 16 vCPUs (AMD EPYC, Intel Xeon).", "a search for a fragment's poses with the learned potential PET-MAD (77 atoms): 491 s on 16 vCPUs (AMD EPYC).", "a search for a step's saddles with the learned potential PET-MAD, 2 runs (77 to 122 atoms): 1,302 to 1,848 s each on 16 vCPUs (AMD EPYC, Intel Xeon).", "a search for a fragment's poses among spectators with the learned potential PET-MAD (122 atoms): 539 s on 16 vCPUs (AMD EPYC).", "rev-vdW-DF2 search for a saddle and its ends in our DFT code, with the learned potential PET-MAD choosing the steps (122 atoms): 5,163 s on 16 vCPUs (AMD EPYC).", "r²SCAN+rVV10 single point on a slab in our DFT code, with a search for lower electronic states, 2 runs (117 to 122 atoms): 179 to 471 s each on 16 vCPUs (AMD EPYC, Intel Xeon).", "optB88-vdW single point on a slab in our DFT code, with a search for lower electronic states, 2 runs (117 to 122 atoms): 63 to 165 s each on 16 vCPUs (AMD EPYC, Intel Xeon).", "RPBE single point on a slab in our DFT code, with a search for lower electronic states, 2 runs (117 to 122 atoms): 45 to 51 s each on 16 vCPUs (AMD EPYC, Intel Xeon).", "rev-vdW-DF2 force constants of an adsorbate by finite differences in our DFT code (122 atoms): 1,157 s on 16 vCPUs (Intel Xeon)."]}